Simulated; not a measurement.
{"formula": "AcTcPO", "space_group": "P4/nmm", "property": "Bader charges", "method": {"name": "r²SCAN, with Bader's analysis of the density", "program": "our DFT code", "known_error": "In our tests on over 100 crystals, our DFT code's and VASP's mean charges of an element differed by 0.01 e in the median, and by about 0.3 e at most, in perchlorates, where our DFT code's match a calculation with all the electrons."}, "notes": ["A Bader charge is not an oxidation state: in a salt it's usually smaller, and in an alloy it also counts how the atoms share the space.", "Our own script averages the atoms' charges, and gives any maximum of the density on a bond between two like atoms of a non-metal or metalloid to those atoms.", "Electrons between the atoms, as in an electride, count as an atom's unless the density has a maximum there.", "The values leave out spin–orbit coupling."], "caution": "The crystal's structure or ground state is in some doubt; see the notes after the results.", "structure": {"origin_choice": 2, "cell": {"a": 4.165, "c": 8.791}, "sites": [["Ac", "2c", 0.25, 0.25, 0.3519], ["Tc", "2a", 0.75, 0.25, 0], ["P", "2c", 0.25, 0.25, 0.8764], ["O", "2b", 0.75, 0.25, 0.5]], "relaxed_in": "r²SCAN", "starting_structure": "a calculated one from the Alexandria database"}, "values": {"mean_charges_e": {"Ac": 2.13, "Tc": 0.19, "P": -0.88, "O": -1.44}, "mean_basin_volumes_Å3": {"Ac": 22.8, "Tc": 17.4, "P": 21.7, "O": 14.4}}, "ground_state": {"method": "r²SCAN", "program": "our DFT code", "energy_above_hull_meV_per_atom": 0, "magnetic_order": "ferromagnetic", "kind_of_order_is_decided_in_this_method": false}, "notes_on_the_results": {"notes": ["The remaining notes are on the crystal's structure and ground state.", "The magnetic order is undecided, since the lowest states are too close to rank with confidence. DFT often gives a metal weak moments that the real one lacks, so this one's may not be real."]}, "run_times": {"this_property": ["Our DFT code, r²SCAN single point with Bader charges (8 atoms, 576 k-points, spin-polarised): 53 s on 4 vCPUs (Intel Xeon)."]}}